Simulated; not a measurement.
{"formula": "Hf6AuAl2", "space_group": "P-62m", "property": "Bader charges", "method": {"name": "r²SCAN, with Bader's analysis of the density", "program": "our DFT code", "known_error": "In our tests on over 100 crystals, our DFT code's and VASP's mean charges of an element differed by 0.01 e in the median, and by about 0.3 e at most, in perchlorates, where our DFT code's match a calculation with all the electrons."}, "notes": ["Sites are numbered by element in the order of the structure's list, and are given only where an element's atoms differ by 0.05 e or more.", "A Bader charge is not an oxidation state: in a salt it's usually smaller, and in an alloy it also counts how the atoms share the space.", "Our own script averages the atoms' charges, and gives any maximum of the density on a bond between two like atoms of a non-metal or metalloid to those atoms.", "Electrons between the atoms, as in an electride, count as an atom's unless the density has a maximum there.", "The values leave out spin–orbit coupling."], "values": {"mean_charges_e": {"Hf": 0.79, "Au": -2.27, "Al": -1.24}, "charges_of_unlike_sites_e": {"Hf1": 0.76, "Hf2": 0.82}, "mean_basin_volumes_Å3": {"Hf": 18.7, "Au": 26.3, "Al": 22.5}}, "structure": {"cell": {"a": 7.939, "c": 3.358}, "sites": [["Hf", "3f", 0.398, 0, 0], ["Hf", "3g", 0.7256, 0, 0.5], ["Au", "1a", 0, 0, 0], ["Al", "2d", "1/3", "2/3", 0.5]], "relaxed_in": "r²SCAN", "starting_structure": "a calculated one from the Alexandria database"}, "ground_state": {"method": "r²SCAN", "program": "our DFT code", "energy_above_hull_meV_per_atom": 26, "magnetic_order": "none"}, "repeats": [{"of": "Bader's analysis", "report": ["The program critic2 divided VASP's r²SCAN density of our DFT code's structure among the atoms by Bader's method.", "Bader charges, in e, as each element's mean: Hf +0.76, Au −2.21 and Al −1.18.", "Where an element's atoms differ, their charges by site are: Hf1 +0.73 and Hf2 +0.80."]}], "run_times": {"this_property": ["Our DFT code, r²SCAN single point with Bader charges (9 atoms, 735 k-points): 68 s on 4 vCPUs (AMD EPYC)."]}}